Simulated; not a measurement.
{"reaction": "SiMe2Cl2 → SiMe2Cl + Cl", "what": "Loss of Cl from dichlorodimethylsilane as a radical, in the gas", "ligands": {"Me": "methyl"}, "about": "Each species is calculated as one uncharged molecule in vacuum, in its lowest form found, whatever its form in a real solid, liquid or vapour. Molecules are chosen to fill series, and some have never been made.", "series": ["Loss of Cl from MMe2Cl2 as a radical, in the gas", "Loss of X from SiMe2X2 as a radical, in the gas", "Loss of Cl from SiCl2Z2 as a radical, in the gas", "Loss of Cl from SiClₙMe₄₋ₙ as a radical, in the gas"], "method": {"program": "The DFT code, in Gaussian basis sets, with all electrons and scalar relativity (X2C).", "structures": "Shapes, conformers and spins were searched with the learned potential OrbMol-v2. The lowest few of each spin were then relaxed in PBE0-D3(BJ), which also gave the harmonic vibrations. That used x2c-TZVPPall on C and H, and the energies' basis on other atoms.", "energies": "Single points on those structures, each with a search for lower electronic states, in x2c-TZVPPall (quadruple zeta from K on) with added diffuse functions, and with no counterpoise correction. Open shells are unrestricted, and so is a singlet where that lowers it. Each species has the spin that is lowest in ωB97M-V, which is the main method. ωB97M(2) is a double hybrid.", "CCSD(T)": "On restricted Hartree–Fock orbitals, in x2c-TZVPPall, plus MP2's change on going to x2c-QZVPPall with added diffuse functions. Hf to Hg instead have cc-pwCVTZ-PP and cc-pwCVQZ-PP, with core potentials. The valence is correlated, with any shells just under it, and the rest is frozen. It isn't extrapolated to a complete basis.", "thermal_terms": "An ideal gas at 1 bar, of rigid rotors with PBE0-D3(BJ)'s unscaled harmonic vibrations. The entropy of modes under about 100 cm⁻¹ is damped by Grimme's formula. Only one conformer counts, so entropies and free energies of floppy molecules are rough. All the methods share these terms, and the spin–orbit shift.", "charges_and_bond_orders": "Intrinsic charges and spin populations come from the DFT code's own form of intrinsic atomic orbitals, and bond orders are Wiberg–Mayer indices in similar orbitals.", "spin_orbit_coupling": "Only degenerate radicals' first-order lowering is counted, from their PBE0 orbitals, or for a free atom from the DFT code's built-in PBE atom."}, "check_against_measurements": "On 36 measured main-group bond enthalpies (nearly all to H, halogens or alkyls, and none of them to Ga or In), ωB97M-V is off by a mean of 10 kJ/mol (3.1%), and passes the marks that were set beforehand. Its changes between like molecules are 18% off, and 40 of the 40 clear ones have the right sign. The other methods' mean errors are PBE0-D3(BJ) 4.7% on 39, r²SCAN-D4 5.4% on 39, ωB97M(2) 3.3%, CCSD(T) 3.3% on 38. Cases that the two ωB97M functionals were probably fitted to don't count for those.", "check_of_the_search": "Of 139 random reactions that were searched again, with 2.5 times the effort and other random starts, 0 of 263 species and 2 of 32 saddles came out over 4 kJ/mol lower. The largest fall in a barrier was 41 kJ/mol (13%). The reaction enthalpies moved by a mean of 0.1 kJ/mol (0.04%). That leaves out 1 whose repeat hadn't ended.", "products_less_reactants": {"enthalpy_at_298_K_kJ_per_mol": {"ωB97M-V": 489.6, "PBE0-D3(BJ)": 469.9, "r²SCAN-D4": 469.6, "ωB97M(2)": 483.8, "CCSD(T)": 476.1}, "agreement": "The 5 values agree on its sign. They span 20 kJ/mol, or 4% of ωB97M-V's.", "its_parts_kJ_per_mol": {"ωB97M-V electronic energy": 497.5, "spin–orbit shift": -3.7, "PBE0-D3(BJ) zero-point energy": -7.2, "heating to 298 K": 3.0}, "PBE0-D3(BJ)_entropy_at_298_K_J_per_mol_K": 147, "ωB97M-V_Gibbs_energy_at_1_bar_kJ_per_mol": {"298 K": 446, "500 K": 416, "700 K": 387}, "D3(BJ)_dispersion's_part_of_PBE0's_value_kJ_per_mol": 6.9}, "the_broken_bond_in_PBE0-D3(BJ)": {"ligand": "Cl", "distances_Å": {"Si–Cl": 2.06}, "bond_order": 0.88, "relaxed_force_constant_N_per_m": 267, "ligand's_intrinsic_charge_e": -0.34, "ligand's_Bader_charge_e": -0.78, "electronic_energy_to_part_the_unrelaxed_fragments_kJ_per_mol": 478, "their_relaxation_afterwards_kJ_per_mol": {"the rest": -1, "the ligand": 0}}, "ceilings_on_the_rate": {"method": "A rough ceiling, as no path was searched: the equilibrium constant, times the rate at which the two products would rejoin if every collision of hard spheres 5 Å across did so, and at most kT/h. A barrier to rejoining, a change of spin or the need to line up makes the real rate lower, perhaps by powers of ten. It's the forward rate alone, in the high-pressure limit, so a small molecule at a reactor's pressure can be far slower, and a surface far faster. The rates aren't checked against measurements, and an error of 10 kJ/mol changes one 8-fold at 300 °C. The methods share their entropies, whose error can be tenfold too, and isn't in the spread.", "200 °C": {"log10_of_the_rate_per_s": {"ωB97M-V": -36.5, "PBE0-D3(BJ)": -34.3, "r²SCAN-D4": -34.3, "ωB97M(2)": -35.9, "CCSD(T)": -35.0}, "spread_across_methods_in_powers_of_ten": 2.2, "in_ωB97M-V": {"set_by": "the products' parting", "ΔH_kJ_per_mol": 490, "log10_of_the_prefactor_of_exp(−ΔH/RT)_per_s": 17.6}}, "300 °C": {"log10_of_the_rate_per_s": {"ωB97M-V": -27.1, "PBE0-D3(BJ)": -25.3, "r²SCAN-D4": -25.3, "ωB97M(2)": -26.6, "CCSD(T)": -25.9}, "spread_across_methods_in_powers_of_ten": 1.8, "in_ωB97M-V": {"set_by": "the products' parting", "ΔH_kJ_per_mol": 490, "log10_of_the_prefactor_of_exp(−ΔH/RT)_per_s": 17.5}}, "400 °C": {"log10_of_the_rate_per_s": {"ωB97M-V": -20.5, "PBE0-D3(BJ)": -19.0, "r²SCAN-D4": -18.9, "ωB97M(2)": -20.1, "CCSD(T)": -19.5}, "spread_across_methods_in_powers_of_ten": 1.6, "in_ωB97M-V": {"set_by": "the products' parting", "ΔH_kJ_per_mol": 490, "log10_of_the_prefactor_of_exp(−ΔH/RT)_per_s": 17.5}}}, "species": [{"species": "SiMe2Cl2", "name": "dichlorodimethylsilane", "formula": "C2H6Cl2Si", "spin": "singlet", "starts_relaxed": {"by the learned potential": 16, "by DFT, until clearly higher": 1}, "in_PBE0-D3(BJ)": {"bonds_to_the_centre": [{"ligand": "Me", "count": 2, "distances_Å": {"Si–C": 1.849}, "bond_order": 0.89, "relaxed_force_constant_N_per_m": 306, "ligand's_intrinsic_charge_e": -0.26}, {"ligand": "Cl", "count": 2, "distances_Å": {"Si–Cl": 2.059}, "bond_order": 0.88, "relaxed_force_constant_N_per_m": 268, "ligand's_intrinsic_charge_e": -0.34}], "angles_degrees": {"C–Si–C": [115], "C–Si–Cl": [109], "Cl–Si–Cl": [108]}, "centre's_charge_e": {"intrinsic": 1.2, "Bader": 2.88}, "dipole_moment_D": 2.41, "highest_filled_level_eV": -8.64, "orbital_gap_eV": 8.3, "zero_point_energy_kJ_per_mol": 203.6, "entropy_at_298_K_J_per_mol_K": 359, "strongest_harmonic_infrared_bands_[cm⁻¹,km/mol]": [[547, 119], [810, 75], [836, 128], [862, 86], [1280, 63]], "atoms_Å": "Si 0.000 0.000 0.000; C 0.774 -0.042 -1.679; H 0.045 -0.366 -2.423; H 1.137 0.951 -1.952; H 1.616 -0.735 -1.693; C -1.443 1.147 0.153; H -1.139 2.171 -0.071; H -1.846 1.118 1.166; H -2.232 0.855 -0.543; Cl 1.432 0.557 1.372; Cl -0.620 -1.903 0.484"}}, {"species": "SiMe2Cl", "name": "chlorodimethylsilicon", "formula": "C2H6ClSi", "spin": "doublet", "⟨S²⟩_in_ωB97M-V": 0.751, "starts_relaxed": {"by the learned potential": 16, "by DFT, until clearly higher": 1}, "in_PBE0-D3(BJ)": {"bonds_to_the_centre": [{"ligand": "Me", "count": 2, "distances_Å": {"Si–C": 1.869}, "bond_order": 0.93, "relaxed_force_constant_N_per_m": 277, "ligand's_intrinsic_charge_e": -0.26}, {"ligand": "Cl", "count": 1, "distances_Å": {"Si–Cl": 2.076}, "bond_order": 0.93, "relaxed_force_constant_N_per_m": 251, "ligand's_intrinsic_charge_e": -0.34}], "angles_degrees": {"C–Si–C": [112], "C–Si–Cl": [108]}, "centre's_charge_e": {"intrinsic": 0.86, "Bader": 2.11}, "centre's_intrinsic_spin_population": 0.83, "dipole_moment_D": 2.15, "highest_filled_level_eV": -5.8, "orbital_gap_eV": 3.69, "zero_point_energy_kJ_per_mol": 196.4, "entropy_at_298_K_J_per_mol_K": 341, "strongest_harmonic_infrared_bands_[cm⁻¹,km/mol]": [[494, 58], [662, 34], [781, 53], [809, 47], [860, 60]], "atoms_Å": "Si 0.000 0.000 0.000; C -0.515 -0.167 1.789; H -1.359 -0.849 1.891; H 0.315 -0.549 2.386; H -0.809 0.809 2.184; C 1.416 1.200 -0.220; H 1.132 2.185 0.164; H 1.682 1.304 -1.272; H 2.293 0.852 0.329; Cl -1.626 0.717 -1.073"}}, {"species": "Cl", "name": "chlorine atom", "formula": "Cl", "smiles": "[Cl]", "spin": "doublet", "⟨S²⟩_in_ωB97M-V": 0.752}], "run_times": ["search over shapes, conformers and spins, with the learned potential OrbMol-v2, 2 runs (10 to 11 atoms): 27 to 35 s each on 4 vCPUs (AMD EPYC).", "PBE0-D3(BJ) relaxations and vibrations, in the DFT code, 3 runs (1 to 11 atoms): 5 to 100 s each on 4 vCPUs (AMD EPYC, Intel Xeon).", "single points in four functionals, with PBE0's charges and bond orders, in the DFT code, 3 runs (1 to 11 atoms): 7 to 71 s each on 4 vCPUs (AMD EPYC, Intel Xeon).", "CCSD(T) in a triple-zeta basis, and MP2 in a quadruple-zeta one, in the DFT code (11 atoms): 30 s on 16 vCPUs (AMD EPYC).", "CCSD(T) in a triple-zeta basis, and MP2 in a quadruple-zeta one, in the DFT code (10 atoms): 68 s on 8 vCPUs (AMD EPYC).", "CCSD(T) in a triple-zeta basis, and MP2 in a quadruple-zeta one, in the DFT code (1 atoms): 4 s on 4 vCPUs (AMD EPYC).", "PBE0-D3(BJ) single points of the two unrelaxed fragments, in the DFT code (10 atoms): 5 s on 4 vCPUs (AMD EPYC)."]}